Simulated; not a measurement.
{"title": "The residual resistivity of IrAl (CsCl type) with Ir on sites of Al, 6.1 for each 100 of all its sites, which is 12% of its Al sites", "composition, at.%": {"Ir": 56.1, "Al": 43.9}, "the perfect crystal": "IrAl (CsCl type), Pm-3m (221)", "series": ["The residual resistivity of IrAl (CsCl type) with Ir on sites of Al", "The residual resistivity of IrAl (CsCl type) with defects, about 6 for each 100 of all the crystal's sites", "The residual resistivity of aluminides with the other element on sites of Al, about 6 for each 100 of all the crystal's sites"], "method": "The Kubo–Greenwood formula, summed by our own script on the levels and velocities of plane-wave PAW DFT in VASP 6.6.1, in r²SCAN, PBEsol and LDA, all on structures that PBEsol relaxed at 400 eV on 2×2×2 k-points. Each method has one self-consistent run on each cell, on 8 other inequivalent k-points, at 400 eV, with a Gaussian smearing of 0.1 eV and the PBE PAW datasets Al and Ir. The runs have no spin, and no moments were tried. A periodic cell conducts perfectly by itself, so each one's conductivity, as a mean over directions, was summed with an added scattering rate η of 0.1 to 0.5 eV (a Lorentzian's half width), and fitted to 1/(ρ + aη) + cη. The result is the cells' mean ρ, and the extrapolation is our own. The atoms are at rest, so it leaves out phonons, as well as grain boundaries, surfaces, spin–orbit coupling and localisation beyond the cell.", "structures found by": "Three supercells of different shapes each had 106 Ir and 106 Al sites. In each, 13 random Al atoms were replaced by Ir. Each cell was shaken and relaxed on the learned potential PET-MAD, and PBEsol then relaxed its atoms and its cell. The disorder is frozen in, and wasn't annealed. We didn't calculate whether the crystal would hold so much, or would hold it in this form, so a real film may instead have other defects, clusters or a second phase.", "our tests": "We compared about 680 of our results with about 3 defects for each 100 sites, in PBEsol, with the dilute limit by another method and program, which they needn't match exactly. In hosts with ample carriers, about 530 defects with no spin gave a median of 0.99 times that limit, with four fifths between 0.78 and 1.22 times, and all between 0.3 and 2.5. Another 70 weak scatterers, whose limit is under 5 µΩ·cm, gave 0.8 to 2.3 times, and 34 that were run with spin 0.2 to 1.9. In semimetals and other hosts with few carriers, 46 gave 0.1 to 3.3 times. That leaves out the cases that we call unresolved and ten whose guests lay in another place, and no larger amount was compared. The functionals share these errors, so their spread is no bound on them.", "lab check": "This method narrowly passed its lab check on crystals. r²SCAN (or PBEsol, for three with moments) was off by a factor of 1.32 on average, where our limit for passing is 1.35, against the measured residual resistivities of 21 crystals with 2 to 26% of vacancies or solutes. It gave 0.6 to 1.3 times the measured value, but 3.5 times for one nitride whose perfect crystal is unstable. It put in the right order all ten pairs that differ only in amount, and whose measured values differ by over 20%. None had interstitials or exchanged atoms, and none was of NiAl, TiN, Ru, Mo, Rh or Ir.", "doubts": ["Spin–orbit coupling, which these values lack, raised the resistivity of a lone defect of their sort by 40% in our other runs.", "Some of these results are doubtful; see the notes after them."], "results": {"r²SCAN": {"the residual resistivity, in µΩ·cm": 211, "the same from each cell alone, µΩ·cm": [226, 210, 196], "the same from η of 0.2 to 0.6 eV, µΩ·cm": 210, "the same for the perfect crystal, which should give zero, µΩ·cm": 1.2, "states at the Fermi level, per eV and atom": 0.32, "the perfect crystal's states there": 0.18}, "PBEsol": {"the residual resistivity, in µΩ·cm": 199, "the same from each cell alone, µΩ·cm": [213, 198, 186], "the same from η of 0.2 to 0.6 eV, µΩ·cm": 198, "the same for the perfect crystal, which should give zero, µΩ·cm": 2.0, "states at the Fermi level, per eV and atom": 0.35, "the perfect crystal's states there": 0.19}, "LDA": {"the residual resistivity, in µΩ·cm": 195, "the same from each cell alone, µΩ·cm": [209, 194, 183], "the same from η of 0.2 to 0.6 eV, µΩ·cm": 195, "the same for the perfect crystal, which should give zero, µΩ·cm": 2.2, "states at the Fermi level, per eV and atom": 0.35, "the perfect crystal's states there": 0.19}}, "the methods' range, as % of their mean": 8, "the resistivity over the number of defects for each 100 of all the sites, µΩ·cm": {"r²SCAN": 34, "PBEsol": 32, "LDA": 32}, "the relaxed cells, in PBEsol": {"density, g/cm³": 14.6, "the perfect crystal's density, g/cm³": 13.6, "swelling over the perfect crystal with as many sites, % by volume (unsure by 0.5 points or more)": 1.7, "the largest principal strain of any cell against the perfect crystal, at equal volumes, % (unsure by up to 2 points)": 6.4, "rms move of the atoms from their sites, Å": 0.18, "shortest and typical distance from an atom of the first element to the nearest of the second, Å": {"Al–Al": [2.71, 2.89], "Al–Ir": [2.44, 2.54], "Ir–Ir": [2.55, 2.73]}}, "the first cell": {"vectors, Å": [[-0.011, -12.234, 6.057], [2.94, -6.128, -12.141], [14.669, 3.071, 3.024]], "atoms, Å": [["Al", 4.33, -10.57, -7.43], ["Al", 4.26, -17.13, -4.67], ["Al", 4.58, -13.81, -4.76], ["Al", 4.43, -13.77, -1.68], ["Al", 4.38, -10.63, -4.46], ["Al", 4.4, -10.72, -1.49], ["Al", 4.4, -10.81, 1.38], ["Al", 4.39, -10.95, 4.41], ["Al", 4.39, -7.63, -7.42], ["Al", 4.39, -7.58, -4.46], ["Al", 4.37, -7.66, -1.53], ["Al", 4.39, -7.69, 4.67], ["Al", 4.39, -4.59, -7.6], ["Al", 4.54, -4.51, -4.58], ["Al", 4.39, -4.59, -1.54], ["Al", 7.35, -10.41, -7.35], ["Al", 4.57, -13.88, 1.42], ["Al", 4.43, -1.57, -1.62], ["Al", 4.21, -1.58, 1.5], ["Al", 7.24, -17.08, -4.63], ["Al", 7.29, -13.84, -1.86], ["Al", 7.41, -10.54, -4.39], ["Al", 7.48, -10.66, -1.5], ["Al", 7.31, -10.66, 1.35], ["Al", 7.49, -10.85, 4.51], ["Al", 7.34, -7.59, -7.51], ["Al", 7.37, -7.5, -4.48], ["Al", 7.31, -7.57, -1.47], ["Al", 7.11, -7.56, 1.74], ["Al", 10.1, -13.83, -4.8], ["Al", 7.32, -4.65, -7.72], ["Al", 7.32, -4.62, -1.32], ["Al", 7.19, -4.57, 1.59], ["Al", 10.33, -10.56, -7.46], ["Al", 7.5, -1.46, -1.52], ["Al", 7.28, -1.59, 1.57], ["Al", 10.29, -7.6, -7.55], ["Al", 7.35, 1.44, 1.46], ["Al", 10.28, -13.88, -1.73], ["Al", 10.29, -10.62, -4.41], ["Al", 10.23, -10.64, 1.17], ["Al", 10.29, -7.5, -4.5], ["Al", 10.28, -7.5, -1.46], ["Al", 10.24, -7.56, 1.61], ["Al", 10.19, -7.59, 4.52], ["Al", 13.2, -13.73, -4.64], ["Al", 10.3, -4.62, -7.69], ["Al", 10.13, -4.53, -4.6], ["Al", 10.31, -4.6, -1.36], ["Al", 10.26, -4.57, 1.63], ["Al", 10.28, -4.55, 4.62], ["Al", 10.13, -1.69, -4.62], ["Al", 10.27, -1.6, 1.7], ["Al", 13.24, -7.6, -7.52], ["Al", 10.3, 1.54, 1.45], ["Al", 13.29, -13.84, -1.63], ["Al", 13.22, -10.69, -4.52], ["Al", 13.09, -10.73, -1.54], ["Al", 13.15, -10.73, 1.33], ["Al", 12.96, -10.88, 4.45], ["Al", 13.23, -7.58, -4.52], ["Al", 13.22, -7.59, -1.49], ["Al", 13.27, -7.62, 1.62], ["Al", 13.34, -7.62, 4.51], ["Al", 13.24, -7.61, 7.42], ["Al", 13.26, -4.56, -7.62], ["Al", 13.19, -4.58, -4.55], ["Al", 13.16, -4.56, -1.47], ["Al", 13.21, -4.53, 1.57], ["Al", 13.26, -4.46, 4.62], ["Al", 16.22, -10.64, -4.54], ["Al", 13.16, -1.59, -4.63], ["Al", 12.97, -1.51, -1.61], ["Al", 13.23, -1.58, 1.58], ["Al", 13.3, -1.42, 4.61], ["Al", 13.12, 1.45, 1.36], ["Al", 16.31, -4.47, -7.63], ["Al", 16.17, -10.74, -1.58], ["Al", 16.12, -10.77, 1.41], ["Al", 1.44, -13.93, 1.38], ["Al", 16.14, -7.61, -4.5], ["Al", 16.12, -7.65, -1.47], ["Al", 1.43, -10.74, -1.38], ["Al", 1.36, -10.84, 4.23], ["Al", 16.1, -4.57, -4.45], ["Al", 16.11, -4.55, -1.47], ["Al", 1.45, -7.61, -1.52], ["Al", 1.72, -7.45, 1.69], ["Al", 16.12, -1.51, -4.59], ["Al", 1.43, -4.61, -4.61], ["Al", 1.44, -4.61, -1.59], ["Al", 1.58, -4.46, 1.56], ["Al", 1.44, -1.67, -1.75], ["Ir", 3.01, -12.1, -9.04], ["Ir", 14.64, -9.29, 8.68], ["Ir", 2.95, -15.34, -6.18], ["Ir", 2.94, -15.29, -3.1], ["Ir", 2.96, -12.18, -6.03], ["Ir", 2.94, -12.24, -3.06], ["Ir", 2.93, -12.37, -0.07], ["Ir", 2.95, -12.43, 2.82], ["Ir", 2.95, -9.11, -8.92], ["Ir", 2.89, -9.13, -5.93], ["Ir", 2.91, -9.18, -2.99], ["Ir", 2.94, -9.14, 0.02], ["Ir", 4.38, -7.38, 1.85], ["Ir", 2.97, -9.38, 2.96], ["Ir", 2.92, -6.19, -8.84], ["Ir", 2.92, -6.09, -5.98], ["Ir", 2.92, -6.1, -3.07], ["Ir", 2.96, -6.12, -0.16], ["Ir", 4.29, -4.62, 1.52], ["Ir", 3.02, -5.75, 3.41], ["Ir", 2.96, -3.1, -6.13], ["Ir", 2.96, -3.13, -3.17], ["Ir", 2.9, -3.07, -0.21], ["Ir", 2.87, -0.19, -0.28], ["Ir", 5.83, -15.72, -6.2], ["Ir", 7.28, -13.85, -4.86], ["Ir", 5.82, -15.48, -3.25], ["Ir", 5.9, -11.9, -5.94], ["Ir", 5.91, -12.11, -3.07], ["Ir", 5.93, -12.3, -0.11], ["Ir", 5.96, -12.34, 2.94], ["Ir", 5.85, -9.08, -8.9], ["Ir", 5.86, -9.01, -5.89], ["Ir", 5.88, -9.1, -2.96], ["Ir", 5.84, -9.16, -0.01], ["Ir", 5.81, -9.42, 3.02], ["Ir", 7.05, -7.65, 4.61], ["Ir", 5.81, -9.55, 5.95], ["Ir", 5.81, -6.2, -8.96], ["Ir", 5.89, -6.07, -6.01], ["Ir", 7.39, -4.39, -4.58], ["Ir", 5.89, -6.06, -3.02], ["Ir", 5.79, -6.15, -0.09], ["Ir", 5.77, -5.77, 3.36], ["Ir", 5.93, -3.04, -6.35], ["Ir", 7.5, -1.81, -4.54], ["Ir", 5.96, -3.11, -2.81], ["Ir", 5.81, -3.03, 0.04], ["Ir", 5.83, -2.96, 3.13], ["Ir", 5.88, -0.15, -0.04], ["Ir", 8.78, -15.46, -3.25], ["Ir", 8.81, -11.91, -5.97], ["Ir", 8.82, -12.33, -3.12], ["Ir", 10.18, -10.7, -1.47], ["Ir", 8.77, -12.52, -0.23], ["Ir", 8.84, -12.04, 2.66], ["Ir", 10.3, -10.94, 4.57], ["Ir", 8.85, -8.99, -5.94], ["Ir", 8.84, -8.94, -2.97], ["Ir", 8.78, -8.91, 0.02], ["Ir", 8.76, -9.15, 3.01], ["Ir", 8.81, -9.2, 6.0], ["Ir", 8.79, -6.19, -9.15], ["Ir", 8.8, -6.07, -6.14], ["Ir", 8.79, -6.03, -2.91], ["Ir", 8.76, -6.05, 0.16], ["Ir", 8.74, -6.02, 3.12], ["Ir", 8.76, -3.12, -6.42], ["Ir", 8.79, -3.24, -2.74], ["Ir", 10.19, -1.32, -1.69], ["Ir", 8.82, -3.06, 0.16], ["Ir", 8.8, -3.03, 3.14], ["Ir", 8.85, -0.14, 0.25], ["Ir", 11.75, -15.34, -3.15], ["Ir", 11.73, -12.15, -6.06], ["Ir", 11.73, -12.31, -3.1], ["Ir", 11.72, -12.46, -0.19], ["Ir", 11.61, -12.18, 2.63], ["Ir", 11.77, -9.09, -5.99], ["Ir", 11.74, -9.05, -3.0], ["Ir", 11.73, -8.98, -0.02], ["Ir", 11.68, -9.15, 2.97], ["Ir", 11.69, -9.04, 5.92], ["Ir", 11.76, -6.13, -9.03], ["Ir", 11.75, -6.08, -6.05], ["Ir", 11.74, -6.05, -3.01], ["Ir", 11.76, -6.06, 0.09], ["Ir", 11.76, -6.06, 3.09], ["Ir", 11.78, -6.03, 6.05], ["Ir", 11.73, -3.14, -6.13], ["Ir", 11.66, -3.13, -3.08], ["Ir", 11.72, -3.07, 0.1], ["Ir", 11.76, -3.03, 3.15], ["Ir", 11.65, -0.22, 0.22], ["Ir", 11.78, 0.02, 3.13], ["Ir", 14.68, -15.32, -3.22], ["Ir", 16.3, -13.98, -1.62], ["Ir", 14.71, -12.24, -3.09], ["Ir", 14.68, -12.28, -0.11], ["Ir", 14.58, -12.34, 2.93], ["Ir", 14.7, -9.11, -6.02], ["Ir", 14.67, -9.16, -3.02], ["Ir", 14.66, -9.18, -0.04], ["Ir", 14.63, -9.42, 2.95], ["Ir", 1.28, -10.76, 1.45], ["Ir", 14.6, -9.49, 5.81], ["Ir", 14.7, -6.08, -6.03], ["Ir", 14.66, -6.09, -2.98], ["Ir", 14.67, -6.11, 0.04], ["Ir", 14.72, -5.85, 3.1], ["Ir", 14.79, -5.85, 6.03], ["Ir", 4.71, -13.74, -7.48], ["Ir", 14.68, -3.1, -6.02], ["Ir", 14.61, -3.07, -3.0], ["Ir", 14.63, -3.07, -0.02], ["Ir", 14.7, -2.96, 3.08], ["Ir", 14.58, -0.16, -0.13], ["Ir", 14.69, 0.0, 2.89], ["Ir", 4.34, -7.6, -10.66]]}, "notes_on_the_results": {"doubts": ["A cell changed its shape by 6%, which a film's surroundings might not allow."]}, "run_times": ["relaxations with the learned potential PET-MAD, and not DFT, 4 runs (212 atoms): 33 to 1,392 s each on 4 vCPUs (AMD EPYC, Intel Xeon).", "PBEsol relaxation, in VASP, 8 runs (212 atoms): 726 to 7,709 s each on 32 vCPUs (AMD EPYC, Intel Xeon).", "r²SCAN single point with optical matrix elements, in VASP, 6 runs (212 atoms): 1,702 to 5,493 s each on 32 vCPUs (AMD EPYC).", "PBEsol single point with optical matrix elements, in VASP, 6 runs (212 atoms): 1,143 to 3,603 s each on 32 vCPUs (AMD EPYC, Intel Xeon).", "LDA single point with optical matrix elements, in VASP, 6 runs (212 atoms): 776 to 4,288 s each on 32 vCPUs (AMD EPYC, Intel Xeon)."]}